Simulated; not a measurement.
{"step": "Mo(cyclo[CCHCHCHCH])* → Mo* + cyclo[CCHCHCHCH]*", "face": "hexagonal MoSi₂(10-11)", "about": "Part of a network of reactions for the thermal atomic layer deposition of MoSi2 on itself. The slab was cut from the crystal at rev-vdW-DF2's lattice (a = 4.612, c = 6.600 Å), and is 6.8 Å thick, with its lowest 45% of atoms held and Si outermost. In rev-vdW-DF2 it had the lowest surface energy, by only 0.7%, of 24 endings of 6 low-index faces that aren't polar, each in its smallest cell, at chemical potentials midway between those of the film's equilibria with its two neighbouring solids. In rev-vdW-DF2's tests of this slab with Cl, CO and an adatom, a finer k-mesh than the energies' moved an energy of adsorption by up to 0.02 eV (1.5%), a wider cell (where the site was the same) by 0.02 eV (1.3%), and more held layers by 0.03 eV (2.0%), where the percentages are of those energies' mean size. The solid MoSi2 of a cycle's reactions is the usual form, against which this one's static energy is +0.028 eV an atom in rev-vdW-DF2. The film is taken to be this form of the crystal, though it may grow in another, or be amorphous.", "method": "Plane-wave PAW DFT in our DFT code. rev-vdW-DF2 made the structures and vibrations, from starts that learned potentials proposed, and r²SCAN+rVV10, optB88-vdW and RPBE are single points on those structures. optB88-vdW is close kin to rev-vdW-DF2, so their agreement shows little, and RPBE has no dispersion, so it binds large fragments too weakly. A star marks what is adsorbed. Each fragment is alone in its cell on a clean face, where a film that grows is crowded and rough. Energies are electronic, with no zero-point energy unless they say so. The slab is Mo18Si42, with its lowest 27 atoms held, in a cell of 1.07 nm² by 25 Å, with a dipole correction. Its k-mesh is 2×2 shifted for structures and 3×3 for energies, which are extrapolated from a Gaussian smearing of 0.2 eV. Each energy had a search for lower electronic states. rev-vdW-DF2's also tested for a magnet, and the other methods have spin only where it found one. Wavenumbers are with the slab held still, so by the reduced mass the stretch of a bond to one of its atoms is too low, by up to about half where that atom is much the lighter. Reactants and products are each at their lowest found, and apart, from runs that aren't among those timed here. Atoms count as bonded within 1.22 times the sum of their covalent radii plus 0.1 Å, and hollows of different stacking aren't told apart.", "search": "The learned potential PET-MAD began 32 scans, and refined the lowest. Another learned potential climbed from 32 copies of the lowest tops. DFT tried 2 of the lowest paths, and a lower one may exist. Moves between sites and conformers are taken to be faster than the step. One calculator jumped between all these structures, which is the likely cause of any warning on its trajectory's energy.", "known_errors": ["Against 15 barriers of small molecules on Ru, Rh, Ir and NiAl, derived from measurements (three are those of functionals that match molecular beams, one of them RPBE), the mean absolute error was 0.41 eV (46% of the mean size) in rev-vdW-DF2, 0.50 (55%) in r²SCAN+rVV10, 0.35 (39%) in optB88-vdW and 0.16 (18%) in RPBE. On average rev-vdW-DF2 put the 7 from the gas 0.56 eV (77%) too low, the 5 splittings on the surface 0.29 eV (31%) too low and the 3 recombinations 0.28 eV (22%) too high. In rev-vdW-DF2, 29 differences between them of over 0.2 eV (0.87 on average) were 58% off, and 86% had the right sign. So rev-vdW-DF2 missed our pass mark (0.2 eV and 25%, with differences under 50% off and 85% right in sign). RPBE met it. Trends between faces are barely tested. No measured case had a halogen, a precursor or a large ligand, or was on Mo or a silicide.", "In all 26 whole reactions that were checked against tabulated enthalpies (of metal halides, carbonyls and RuO₄), all four methods put the way from the gaseous precursor to the film too far uphill, by a mean 1.6 to 1.9 eV a molecule (47% to 57% of the mean size). Their spread doesn't show this error, and how it's shared among the steps is unknown.", "A random 162 steps were searched again on PET-MAD alone, about three times as hard and from another seed. In rev-vdW-DF2 its top was over 0.1 eV lower (about 14% of a typical barrier) in 24, and that much higher in 11. Only 10 of the lower ones were converged saddles that lead to the products, and those were at most 0.5 eV lower.", "As a test of the program alone, VASP made r²SCAN+rVV10 single points on the same structures for 1099 steps of smaller fragments without spin. Its barriers differed from our DFT code's by a mean 0.004 eV (0.6% of their mean size), and by at most 0.03."], "outcome": "The top is a saddle that was converged on DFT's forces, with a negative curvature along its mode. DFT relaxations from its two sides gave the structures before and after it. Those could stop at 0.05 eV/Å, so either may be a shelf and no true minimum. It's the highest point of a path of several stages, not all of which DFT followed. The reactants are still whole on both sides of this saddle, so it only changes how they're bound. A further search went on from there towards the products, and its top lies 0.05 eV lower in rev-vdW-DF2.", "top_above_the_reactants_eV": {"rev-vdW-DF2": 2.15, "r²SCAN+rVV10": 2.28, "optB88-vdW": 2.04, "RPBE": 1.94, "range": "0.34 eV, 16% of their mean size (0.24 eV without RPBE)"}, "reaction_energy_eV": {"rev-vdW-DF2": 1.56, "r²SCAN+rVV10": 1.87, "optB88-vdW": 1.39, "RPBE": 1.76, "range": "0.48 eV, 29% of their mean size (0.48 eV without RPBE)", "signs": "agree"}, "rates": {"about": "By transition-state theory, at kT/h over the highest in free energy of the top and the two sides, with no tunnelling, diffusion or count of equivalent paths. Where two fragments meet, a constant is per site, and is to be multiplied by both coverages. The adsorbate's atoms vibrate harmonically on a rigid slab, with imaginary modes and those under 50 cm⁻¹ raised to that, which understates the entropy of what is loosely bound.", "°C": [200, 300, 400], "forward": {"rev-vdW-DF2_zero_point_change_to_the_top_eV": -0.06, "rev-vdW-DF2_prefactor_over_the_top_at_300_°C_per_s": "3.0e+13", "log10_rate_constant_per_s": {"rev-vdW-DF2": [-8.9, -5.0, -2.2], "r²SCAN+rVV10": [-10.3, -6.1, -3.1], "optB88-vdW": [-7.7, -3.9, -1.3], "RPBE": [-6.6, -3.0, -0.5], "range": [3.7, 3.1, 2.6], "range_without_RPBE": [2.6, 2.2, 1.8]}}, "backward": {"rev-vdW-DF2_zero_point_change_to_the_top_eV": -0.02, "rev-vdW-DF2_prefactor_over_the_top_at_300_°C_per_s": "1.1e+13", "log10_rate_constant_per_s": {"rev-vdW-DF2": [6.8, 8.0, 8.7], "r²SCAN+rVV10": [8.9, 9.6, 10.2], "optB88-vdW": [6.3, 7.5, 8.4], "RPBE": [11.3, 11.7, 11.9], "range": [5.0, 4.2, 3.5], "range_without_RPBE": [2.6, 2.1, 1.8]}}}, "in_rev-vdW-DF2": {"apart": {"Mo(cyclo[CCHCHCHCH])*": "Mo to 1 Mo and 4 Si; C to 1 Si", "Mo*": "Mo to 2 Mo and 4 Si", "cyclo[CCHCHCHCH]*": "C to 1 Mo and 1 Si; C to 1 Si"}, "along_the_path": {"before": {"eV_against_the_top_on_the_structures_mesh": -2.16, "parting_Mo1–C2_Å": 2.23, "bonded": "Mo to 1 Mo and 4 Si; C to 1 Si"}, "top": {"eV_against_the_top_on_the_structures_mesh": 0.0, "parting_Mo1–C2_Å": 2.2, "bonded": "Mo to 1 Mo and 4 Si; C to 1 Si"}, "after": {"eV_against_the_top_on_the_structures_mesh": -0.16, "parting_Mo1–C2_Å": 2.21, "bonded": "Mo to 1 Mo and 4 Si; C to 1 Si (×2)"}}, "at_the_top": {"bonds_to_the_slab_Å": {"Mo1–Si(s)": [2.42, 2.45, 2.51, 2.52], "Mo1–Mo(s)": [2.95], "C2–Si(s)": [1.89]}, "own_bonds_Å": {"Mo1–C2": 2.2, "C2–C3": 1.45, "C3–C5": 1.4, "C5–C7": 1.42, "C2–C9": 1.47, "C7–C9": 1.4}, "bader_charge_e": -0.63, "bader_charges_e": {"Mo1": 0.36, "C2": -0.88, "C3": -0.07, "C5": -0.03, "C7": -0.04, "C9": -0.14}, "work_function_eV": {"clean": 5.07, "with_it": 4.4}, "d_band_centre_of_the_bonded_atoms_when_clean_eV": -0.28, "largest_move_of_a_slab_atom_Å": 0.27, "wavenumbers_cm-1": "56i 53 114 128 178 196 217 254 290 574 597 726 729 813 834 848 891 995 1041 1045 1123 1134 1269 1309 1403 1435 3107 3116 3129 3137", "structure_Å": "Mo1 0.00 0.00 0.92; C2 -0.39 -2.04 1.65; C3 -1.47 -2.31 2.57; H4 -2.51 -2.03 2.40; C5 -0.97 -3.08 3.62; H6 -1.56 -3.46 4.45; C7 0.41 -3.30 3.42; H8 1.07 -3.83 4.10; C9 0.80 -2.70 2.22; H10 1.83 -2.50 1.92; Mo(s) 0.17 1.36 -1.70; Si(s) 1.17 -1.01 -0.99; Si(s) -2.00 0.18 -0.43; Si(s) 2.09 1.13 0.07; Si(s) -0.92 -2.07 -0.17"}}, "run_times": ["a search for a fragment's poses with the learned potential PET-MAD (70 atoms): 832 s on 16 vCPUs (Intel Xeon).", "a search for a step's saddles with the learned potential PET-MAD, 2 runs (70 atoms): 515 to 1,364 s each on 16 vCPUs (AMD EPYC).", "rev-vdW-DF2 search for a saddle and its ends in our DFT code, with the learned potential PET-MAD choosing the steps, 3 runs (70 atoms): 395 to 474 s each on 16 vCPUs (AMD EPYC).", "rev-vdW-DF2 relaxation of a slab in our DFT code (60 atoms): 35 s on 16 vCPUs (Intel Xeon).", "rev-vdW-DF2 single point on a slab in our DFT code, with a search for lower electronic states, 3 runs (60 to 70 atoms): 21 to 174 s each on 16 vCPUs (AMD EPYC, Intel Xeon).", "r²SCAN+rVV10 single point on a slab in our DFT code, with a search for lower electronic states, 2 runs (60 to 70 atoms): 94 to 110 s each on 16 vCPUs (AMD EPYC, Intel Xeon).", "optB88-vdW single point on a slab in our DFT code, with a search for lower electronic states, 2 runs (60 to 70 atoms): 38 to 57 s each on 16 vCPUs (AMD EPYC, Intel Xeon).", "RPBE single point on a slab in our DFT code, with a search for lower electronic states, 2 runs (60 to 70 atoms): 33 to 69 s each on 16 vCPUs (Intel Xeon).", "searches for saddles and their ends with a learned potential, and not DFT (70 atoms): 62 s on one shared H100.", "rev-vdW-DF2 force constants of an adsorbate by finite differences in our DFT code, 2 runs (70 atoms): 606 to 624 s each on 16 vCPUs (AMD EPYC, Intel Xeon)."]}